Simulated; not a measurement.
{"formula": "Ho6NpO12", "space_group": "R-3", "property": "band gap", "method": {"name": "HSE06, without phonons or spin–orbit coupling", "program": "our DFT code", "known_error": "We have no test on such magnets, and in our tests on four magnetic dioxides of actinides HSE06 missed the measured gap by 0.3 eV on average."}, "notes": ["The least direct gap is taken within one spin.", "HSE06's band edges were sought on its k-mesh, at points where the ground state's bands lie at or near their edges, and where its own levels pointed to a narrower gap. So a place that symmetry doesn't fix is usually taken from those bands, and is only rough.", "Real 4f levels can lie within the gap, and absorb light below it.", "Spin–orbit coupling, which is left out, splits a partly filled f shell, and may change this gap markedly.", "Coordinates of k are in the reciprocal axes of the conventional cell.", "The remaining notes are on the crystal's structure and ground state.", "Ho is calculated as trivalent, with its 4f electrons held in the core, so their moment and levels are left out. Its PAW file is pslibrary's, regenerated with an added f projector that was set by agreement with VASP.", "A partly filled 5f shell has several states in r²SCAN, and a calculation can end in one that is up to 0.1 eV per atom above the lowest, with another gap and another ranking of the magnetic orders.", "The ground state's moments on neptunium are the spins alone, without the orbital moments that spin–orbit coupling brings. The real moments on neptunium, and their order, may be quite different, or they may vanish.", "r²SCAN puts the filled 5f levels of neptunium too high and the empty ones too low, so the real gap may be much wider than r²SCAN's, as it was by 1.5 to 2 eV in our tests of three dioxides.", "The ground state's values with spin–orbit coupling are our DFT code's without it, plus the changes that VASP finds in r²SCAN, since our DFT code can't add it with our PAW files that hold 4f electrons in the core.", "r²SCAN can choose the wrong magnetic order, or give one to a crystal that really has none."], "caution": "The crystal's structure or ground state is in some doubt; see the notes after the results.", "structure": {"cell": {"a": 9.849, "c": 9.303}, "sites": [["Ho", "18f", 0.0381, 0.2517, 0.6411], ["Np", "3a", 0, 0, 0], ["O", "18f", 0.0308, 0.2206, 0.3981], ["O", "18f", 0.0367, 0.1961, 0.8866]], "relaxed_in": "r²SCAN", "starting_structure": "a calculated one from the Alexandria database"}, "values": {"band_gap_eV": 3.82, "gap_type": "indirect, but nearly direct", "valence_top_at": "near k = (0, 0.33, 0.67)", "conduction_bottom_at": "zone-boundary point k = (0.5, 0, 0.5)", "least_direct_gap_eV": 3.84, "least_direct_gap_at": "near k = (0, 0.33, 0.67)", "band_gap_with_spin_orbit_eV": null}, "ground_state": {"method": "r²SCAN", "program": "our DFT code", "energy_above_hull_meV_per_atom": 0, "band_gap_eV": 2.23, "band_gap_with_spin_orbit_eV": 1.89, "magnetic_order_without_4f_moments": "ferromagnetic", "kind_of_order_is_decided_in_this_method": false}, "notes_on_the_results": {"notes": ["Both edges belong to the majority spin.", "HSE06 with spin–orbit coupling isn't set up here for magnets. The change that the coupling makes in VASP's r²SCAN would leave a gap of 3.48 eV, but what it does to this partly filled shell there needn't hold in HSE06.", "The remaining notes are on the crystal's structure and ground state.", "The magnetic order is undecided, since the lowest states are too close to rank with confidence.", "The ground state's band edges weren't searched for again with spin–orbit coupling, so its gap with that may be too wide."]}, "run_times": {"this_property": ["Our DFT code, HSE06 single point with band energies, 3 runs (19 atoms, 54 k-points, spin-polarised): from 3.3 min (bands at 1 k-point) to 6.6 min (bands at 3 k-points) on 16 vCPUs, summing to 16 min.", "Our DFT code, PBEsol+U single point, 2 runs (19 atoms, 3×3×3 k-mesh, spin-polarised): 15 s each on 4 vCPUs (Intel Xeon 6975P-C).", "Our DFT code, PBEsol+U search for the lowest filling of the orbitals (19 atoms, 3×3×3 k-mesh, spin-polarised, light settings): 6.9 min on 4 vCPUs (Intel Xeon Platinum 8259CL).", "Together these used 4.7 vCPU-hours."]}}